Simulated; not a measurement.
{"formula": "Rb2SnSe2S", "space_group": "P-1", "property": "refractive index and optical absorption", "method": {"name": "r²SCAN+rVV10 by independent particles, moved to HSE06's gap, without excitons, local fields, phonons or spin–orbit coupling", "program": "dft", "known_error": "In our tests on 54 crystals with direct gaps over 1.2 eV, it missed the refractive index measured below the gap by 3% on average, while Abbe numbers were about a quarter too high, and absorption near the edge was often only half the measured."}, "notes": ["The onsets share the error of HSE06's gap. In our tests on 150 semiconductors to which it gave 1 to 4 eV, HSE06 missed the measured gap by 0.3 eV on average, and was up to about 1 eV too narrow in ionic ones.", "The remaining notes are on the crystal's structure and ground state.", "The gap in r²SCAN+rVV10 is typically 20 to 30% too narrow, by our tests."], "caution": "Some of these results are doubtful; see the notes after them.", "values": {"refractive_index_at_long_wavelengths": 2.04, "electronic_permittivity": 4.18, "refractive_index_at_589_nm": 2.15, "refractive_index_at_589_nm_by_polarisation": {"at 9° from a": 2.02, "at 30° from c": 2.17, "at 35° from b": 2.26}, "birefringence_at_long_wavelengths": 0.196, "birefringence_at_589_nm": 0.242, "abbe_number": 12, "onset_of_direct_absorption_at_1_per_μm_eV": 3.1, "onset_above_band_gap_eV": 0.19, "onset_of_direct_absorption_at_10_per_μm_eV": 3.52, "direct_absorption_at_589_nm_per_μm": 0, "efficiency_of_an_ideal_solar_cell_0.5_μm_thick_by_direct_absorption_percent": 3.5}, "structure": {"cell": {"a": 7.065, "b": 7.827, "c": 8.713, "alpha": 75.09, "beta": 71.4, "gamma": 66.92}, "sites": [["Rb", "2i", 0.0868, 0.1949, 0.1399], ["Rb", "2i", 0.3504, 0.5482, 0.3147], ["Sn", "2i", 0.3638, 0.0584, 0.6894], ["Se", "2i", 0.1541, 0.3882, 0.7249], ["Se", "2i", 0.3814, 0.8086, 0.9295], ["S", "2i", 0.278, 0.9523, 0.4815]], "relaxed_in": "r²SCAN+rVV10", "starting_structure": "a calculated one from the Open Quantum Materials Database"}, "ground_state": {"method": "r²SCAN+rVV10", "program": "dft", "energy_above_hull_meV_per_atom": 0, "magnetic_order": "none"}, "notes_on_the_results": {"notes": ["Every transition is moved up by 0.61 eV, which makes the least direct gap 3.01 eV, as in HSE06. The band gap in HSE06 is 2.91 eV, and without phonons nothing is absorbed between the two.", "The transition across r²SCAN+rVV10's least direct gap, at Γ, is weak: its Kane energy 2|p|²/m is 0.98 eV, as a mean over polarisations. That is summed over the 2 transitions within about 0.03 eV of the lowest. The first transition at that point whose mean Kane energy is 1 eV or more lies 0.13 eV higher.", "Some polarisation reaches 1 per μm at 3.04 eV, and at 3.16 eV all of them do, a spread of 0.13 eV. The first polarisation lies at 32° from a and the last at 55° from b, 88° apart.", "Up to 10 eV, the mean ε₂, smoothed by 0.1 eV, has peaks of 3.5 at 4.6 eV, 6.5 at 5.7 eV, 6.4 at 6.6 eV and 6.8 at 7.7 eV.", "Sunlight (AM1.5G) offers 2.4 mA/cm² above the band gap of 2.91 eV, of which a film 500 nm thick on a mirror, with no reflection at its front, absorbs 1.5 by direct transitions. With only the radiative loss of a perfect absorber with that gap, a film's efficiency would be 3.5%.", "Spin–orbit coupling, which is left out, narrows the least direct gap by 0.07 eV, and may move the onsets by as much."]}, "run_times": {"this_property": ["HSE06 single point with band energies (12 atoms, 36 k-points, bands at 7 k-points): 13 s on 32 vCPUs (AMD EPYC).", "r²SCAN+rVV10 single point with independent-particle optics (12 atoms, 48 k-points, 141 bands, k·p interpolation between the k-points): 32 s on 16 vCPUs (AMD EPYC).", "r²SCAN+rVV10 single point with independent-particle optics (12 atoms, 48 k-points, 1 k-point for the optics, 25 empty bands): 12 s on 16 vCPUs (AMD EPYC).", "Together these used 19 vCPU-minutes."]}}